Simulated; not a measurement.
{"formula": "Li3Pd", "space_group": "Fm-3m", "property": "relaxed structure and formation energy", "method": {"name": "r²SCAN", "program": "dft", "known_error": "On alloys and other crystals with few anions or none in our tests, it missed measured formation enthalpies by 0.05 eV per atom and volumes by 1.5% on average. Its competing phases and elements may have used one too. Put on one zero, their energies agreed within 0.13 meV per atom in nine of ten, but about one magnetic run in fifty ended in another state."}, "notes": ["A learned potential took the relaxation's first steps, and DFT finished it. No distortion of lower symmetry was looked for, except any that an order of spins or orbitals brings, so the crystal may be unstable against one.", "The hull is built from a list of measured and predicted phases of these elements, in the same method. Most of those were relaxed by a learned potential and then loosely by DFT, which in a few left the potential's cell as it was.", "In our tests the cohesive energies of 22 transition metals missed by 0.4 eV per atom on average, and a compound carries its elements' errors in proportion.", "The states at the Fermi level are averaged over about 0.1 eV.", "A label such as Li1 counts that element's sites, in the structure's order.", "The formation energy is relative to bcc Li and fcc Pd (ferromagnetic in r²SCAN, unlike the real metal; the moments lower it by about 10 meV per atom)."], "caution": "Some of these results are doubtful; see the notes after them.", "values": {"formation_energy_eV_per_atom": -0.263, "energy_above_hull_meV_per_atom": 6, "cohesive_energy_eV_per_atom": 2.47, "band_gap_eV": 0.0, "states_at_fermi_level_per_eV_per_atom": 0.25, "unenhanced_sommerfeld_coefficient_mJ_per_K2_per_mol_of_atoms": 0.59, "density_g_per_cm3": 3.65, "volume_Å3_per_atom": 14.47, "magnetic_order": "none", "dimensions_of_bonding": 3, "is_polar": false, "nearest_neighbours_Å": {"Li–Li": 2.66, "Li–Pd": 2.66}, "neighbours": {"Li1": "8 Li at 2.66 Å and 6 Pd at 3.07 Å", "Li2": "10 Li (4 at 2.66 and 6 at 3.07 Å) and 4 Pd at 2.66 Å", "Pd": "14 Li (8 at 2.66 and 6 at 3.07 Å)"}, "lowest_mixture_of_other_formulas": [{"formula": "Li15Pd4", "space_group": "I-43d", "share_of_atoms": 0.679, "formation_energy_eV_per_atom": -0.232, "structure_is_from": "the Materials Project"}, {"formula": "Li2Pd", "space_group": "C2/m", "share_of_atoms": 0.321, "formation_energy_eV_per_atom": -0.347, "structure_is_from": "Alexandria"}], "energy_above_that_mixture_meV_per_atom": 6}, "measured": ["Measured at an unlisted temperature: a = 6.187 Å (Journal of the Less-Common Metals 48, 345, 1976; COD 1523157). The relaxed volume is 2.3% smaller.", "Measured: volume 14.80 Å³/atom (diffraction)."], "structure": {"cell": {"a": 6.14}, "sites": [["Li", "4a", 0, 0, 0], ["Li", "8c", 0.25, 0.25, 0.25], ["Pd", "4b", 0.5, 0.5, 0.5]], "relaxed_in": "r²SCAN", "before_relaxation": {"source": "a measured one from the Crystallography Open Database", "space_group": "Fm-3m", "cell": {"a": 6.187}, "sites": [["Li", "4a", 0, 0, 0], ["Li", "8c", 0.25, 0.25, 0.25], ["Pd", "4b", 0.5, 0.5, 0.5]]}}, "notes_on_the_results": {"notes": ["The Li₂Pd in the mixture lies 5 meV per atom below a measured form, which is in space group P6/mmm (COD 1538637).", "Another structure of this formula, one from the Materials Project in space group I4/mmm, lies 5 meV per atom above the crystal, which counts as a tie, and has nearly the same volume.", "The relaxed crystal is itself among the listed phases, one from the Materials Project, and the Materials Project or the COD lists a sample in its space group.", "No moments survive from a start with parallel spins."]}, "run_times": {"relaxation_and_ground_state": ["r²SCAN single point, 3 runs (4 atoms): from 4 s (8×8×8 k-mesh, spin-polarised, light settings) to 6 s (6×6×6 k-mesh, spin-polarised) on 4 vCPUs (AMD EPYC), summing to 14 s.", "r²SCAN relaxation, 2 runs (4 atoms): 6 s (9×9×9 k-mesh, 5 steps) and 10 s (15×15×15 k-mesh, 4 steps) on 4 vCPUs (AMD EPYC).", "r²SCAN single point with band energies (4 atoms, 9×9×9 k-mesh, bands at 132 k-points): 5 s on 4 vCPUs (AMD EPYC).", "Together these used 2.3 vCPU-minutes."]}}